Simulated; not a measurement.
{"formula": "Zr3Cu2Zn9", "space_group": "Immm", "property": "plasma frequency and Fermi velocity", "method": {"name": "r²SCAN", "program": "The DFT code and BoltzTraP2 26.3.1", "known_error": "In our tests on 28 metals, its plasma frequencies missed the measured ones by 13% in the median and were mostly too high, most of all in the magnets Fe and FeSn, at 1.7 and 2.6 times the measured."}, "notes": ["BoltzTraP2 interpolated the bands from 457 irreducible k-points. The sums over the Fermi surface are at 300 K, without spin–orbit coupling. The plasma frequency is Drude's, unscreened. All electrons are taken to have one mean free path λ, which isn't calculated. Correlations that make electrons heavier are left out."], "structure": {"cell": {"a": 4.172, "b": 8.651, "c": 11.939}, "sites": [["Zr", "2a", 0, 0, 0], ["Zr", "4i", 0, 0, 0.291], ["Cu", "4h", 0, 0.1621, 0.5], ["Zn", "2d", 0.5, 0, 0.5], ["Zn", "8l", 0, 0.2827, 0.1394], ["Zn", "8l", 0, 0.3615, 0.3511]], "relaxed_in": "r²SCAN", "starting_structure": "a calculated one from the Alexandria database"}, "values": {"plasma_frequency_eV": 3.32, "rms_fermi_velocity_1e5_m_per_s": 4.04, "resistivity_times_mean_free_path_1e-16_ohm_m2": 19.7, "lowest_plasma_frequency_eV": 2.62, "highest_plasma_frequency_eV": 3.91, "resistivity_times_mean_free_path_along_best_axis_1e-16_ohm_m2": 14.6, "resistivity_times_mean_free_path_along_worst_axis_1e-16_ohm_m2": 29.6}, "ground_state": {"method": "r²SCAN", "program": "dft", "energy_above_hull_meV_per_atom": 24, "magnetic_order": "none"}, "notes_on_the_results": {"notes": ["The plasma frequency is 3.91 eV along a, 3.30 along c and 2.62 along b, with a root mean square of 3.32. On their own k-mesh, these sums have 0.40 states per eV and atom at the Fermi level.", "The resistivity times λ is 14.6 × 10⁻¹⁶ Ω m² along a, 19.8 along c and 29.6 along b, with a harmonic mean of 19.7."]}, "run_times": {"this_property": ["r²SCAN single point with band energies, 5 runs (14 atoms, 288 k-points): from 10 s (bands at 76 k-points) to 38 s (bands at 457 k-points) on 16 vCPUs (AMD EPYC), summing to 2.3 min.", "BoltzTraP2, band interpolation and Boltzmann transport, 3 runs (14 atoms, 7 bands): from 2 s (76 irreducible k-points) to 3 s (457 irreducible k-points) on 4 vCPUs (Intel Xeon), summing to 8 s.", "Together these used 37 vCPU-minutes."]}}